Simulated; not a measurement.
{"formula": "Sc11Nb3O24", "space_group": "P1", "property": "point defect", "of": {"defect": "O vacancy", "site": ["O", "1a", 0.4749, 0.1511, 0.0073]}, "method": {"name": "HSE06 supercell at one k-point, with the atoms held where r²SCAN left them after a search in PBEsol, and corrected for its size", "program": "VASP 6.6.1, with our DFT code for the band gap and the permittivities, and pydefect 0.10.1 for the correction", "known_error": "Seven anion vacancies' levels were 0.5 eV from measured ones on average."}, "notes": ["Charges from +2 to −2 were calculated, in a supercell of 114 atoms whose images lie 9.3 Å apart. There, at one mean-value k-point, away from Γ, VASP relaxed 14 defect structures with PBEsol, and then, with r²SCAN, the best at each charge that the defect held. A relaxation stops, often at its first step in the second functional, once it is predicted to gain under 4 meV more in the first or 8 meV in the second, and that gain is counted. One that runs out of steps may have up to 50 meV left. The size correction (after Kumagai and Oba) uses a static permittivity of 25 to 35 by axis. Of three sites it is on the one that is lowest at a charge of +2, by 0.09 and 0.14 eV in PBEsol. Its other charges were started only there, and on another site its levels may differ. Of the 24 sites that O has, only three were calculated.", "In such a compound of Nb, HSE06's gap may be too wide as well as too narrow, and the levels' depths err with it.", "The remaining notes are on the crystal's structure and ground state.", "In a wide-gap oxide of Ti, V, Nb, Ta, Mo or W, the gap in r²SCAN is typically 0 to 15% below the measured edge of absorption, by our tests."], "caution": "Some of these results are doubtful; see the notes after them.", "structure": {"cell": {"a": 7.866, "b": 7.887, "c": 7.921, "alpha": 71.33, "beta": 72.25, "gamma": 72.31}, "sites": [["Sc", "1a", 0, 0, 0], ["Sc", "1a", 0.02, 0.7955, 0.6767], ["Sc", "1a", 0.1776, 0.3567, 0.8835], ["Sc", "1a", 0.2123, 0.1602, 0.5556], ["Sc", "1a", 0.3159, 0.971, 0.2177], ["Sc", "1a", 0.4994, 0.4954, 0.4864], ["Sc", "1a", 0.5347, 0.2833, 0.176], ["Sc", "1a", 0.6789, 0.8613, 0.3817], ["Sc", "1a", 0.7099, 0.6495, 0.0634], ["Sc", "1a", 0.8231, 0.4649, 0.7112], ["Sc", "1a", 0.8914, 0.1789, 0.3511], ["Nb", "1a", 0.0995, 0.5815, 0.2858], ["Nb", "1a", 0.3928, 0.6759, 0.8419], ["Nb", "1a", 0.6062, 0.0791, 0.7762], ["O", "1a", 0.0194, 0.2416, 0.7842], ["O", "1a", 0.0208, 0.3498, 0.4033], ["O", "1a", 0.0982, 0.1642, 0.1095], ["O", "1a", 0.1123, 0.9897, 0.4583], ["O", "1a", 0.1904, 0.8041, 0.1544], ["O", "1a", 0.2032, 0.8935, 0.7818], ["O", "1a", 0.2502, 0.5063, 0.0333], ["O", "1a", 0.2794, 0.5882, 0.6887], ["O", "1a", 0.3298, 0.4332, 0.3643], ["O", "1a", 0.3787, 0.2137, 0.6912], ["O", "1a", 0.4371, 0.0641, 0.3713], ["O", "1a", 0.4749, 0.1511, 0.0073], ["O", "1a", 0.52, 0.7443, 0.285], ["O", "1a", 0.5157, 0.8382, 0.8952], ["O", "1a", 0.588, 0.6626, 0.6169], ["O", "1a", 0.6056, 0.4887, 0.9466], ["O", "1a", 0.6918, 0.3027, 0.6441], ["O", "1a", 0.6911, 0.4024, 0.2686], ["O", "1a", 0.742, 0.9841, 0.5552], ["O", "1a", 0.7774, 0.0793, 0.1919], ["O", "1a", 0.8303, 0.9384, 0.8685], ["O", "1a", 0.8809, 0.7072, 0.1903], ["O", "1a", 0.9333, 0.5636, 0.8676], ["O", "1a", 0.9698, 0.6586, 0.5079]], "relaxed_in": "r²SCAN", "starting_structure": "a calculated one from the Materials Project"}, "values": {"host_band_gap_eV": 4.8, "stable_charges": null, "transition_levels": [{"charges": "+2/+1", "above_valence_band_eV": 3.95, "below_conduction_band_eV": 0.85}, {"charges": "+1/-1", "above_valence_band_eV": null, "below_conduction_band_eV": null}]}, "ground_state": {"method": "r²SCAN", "program": "our DFT code", "energy_above_hull_meV_per_atom": 8, "magnetic_order": "none"}, "notes_on_the_results": {"notes": ["VASP then ran HSE06 on four of the defect's structures and on the perfect cell, with the atoms held. Those are the states that were stable in r²SCAN or might become so, and the hybrid hasn't tested any other charge. The valence-band top is the perfect cell's highest level, moved by r²SCAN's step from its k-point to the true top, and the gap of 4.8 eV is HSE06's by our DFT code.", "The study in r²SCAN has these doubts. At a charge of −1, but for the move of the conduction-band bottom to HSE06's, electrons are bound hardly more deeply than in the perfect crystal, if at all, and may lie on the host. So that charge isn't counted. Whether a charge more negative than +1 is stable isn't known, since that turns on an energy that this method can't give. The hybrid ran only on its structures, so a level beside a charge of −1 isn't settled here either.", "At a charge of 0 it was run only without spin, between two states that have spin. So a lower state there may have been missed, and the level that skips it isn't settled.", "As the Fermi level rises through the gap, the defect's charge seems to go from +2 to +1, then −1. (+2/+1) lies 3.95 eV above the valence-band top and 0.85 eV below the conduction-band bottom. (+1/−1) isn't settled, and came out 4.12 eV above the valence-band top and 0.68 eV below the conduction-band bottom. It takes more than one electron at once (negative U), and there the charge 0 lies 0.17 eV higher.", "Counting from the valence-band top, the study from r²SCAN's energies, in the same gap, has (+2/+1) at 3.83 eV; (+1/−1) at 4.09 eV. Not all of that study's levels are settled.", "At a charge of +2, its nearest Nb (at first 1.97 Å away) moves about 0.3 Å outwards, and its 2 nearest Sc (at first 2.16 Å away) move about 0.2 Å outwards. At a charge of +1, with one unpaired electron and 58% of the atoms' spin on one Nb, its nearest Nb (at first 1.97 Å away) moves about 0.15 Å outwards, and its 2 nearest Sc (at first 2.16 Å away) move about 0.1 Å outwards. At a charge of −1, with one unpaired electron and 57% of the atoms' spin on one Nb, its nearest Nb (at first 1.97 Å away) moves about 0.05 Å outwards, and its 2 nearest Sc (at first 2.16 Å away) move about 0.05 Å outwards."]}, "run_times": {"this_property": ["Our DFT code, r²SCAN single point (38 atoms, 3×3×3 k-mesh): 71 s on 4 vCPUs (AMD EPYC).", "Our DFT code, HSE06 single point with band energies (38 atoms, 12 k-points, bands at 3 k-points): 5.1 min on 16 vCPUs (Intel Xeon).", "Our DFT code, r²SCAN single point with band energies (38 atoms, 60 k-points, bands at 4 k-points): 29 s on 16 vCPUs (AMD EPYC).", "Our DFT code, r²SCAN DFPT Γ-point phonons, permittivity and Born charges with their ground state (38 atoms, 3×3×3 k-mesh, further k-points of its own for the field's response): 4.9 min on 16 vCPUs (AMD EPYC).", "pydefect, finite-size charge corrections, 17 runs: 2 to 5 s each on 4 vCPUs, summing to 61 s.", "Its runs, timed or not, include those on the perfect crystal, and the semilocal search for the defect's structures."]}}